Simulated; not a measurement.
{"formula": "YRhBi2", "space_group": "P4/nmm", "property": "orbital make-up of the electronic states", "method": {"name": "r²SCAN+rVV10, with Löwdin's projections of the states", "program": "our DFT code", "known_error": "In our tests on 61 crystals, our DFT code and VASP agreed within 0.05 eV on a centre and 1 point on a share nine times in ten, but another choice of orbitals often changes a share by 10 to 60% of itself, and typically moves a centre by 0.1 eV, or by 0.3 for an early metal's d and 0.7 for a metal's p."}, "notes": ["Our DFT code projects the states on free atoms' orbitals, made orthogonal by Löwdin's method, and our own script averages over energy, so counts and shares are approximate.", "A shell's centre is the mean energy of the middle 80% of its filled states, over all its element's atoms, and its marks are the means around their 10% and 90% points. Its count includes its share of the bonds, so a formally empty shell has one too.", "Energies are from the Fermi level, and states are counted down to −12 eV, or −17 for Y 4d, Bi 6s and Bi 6p. A shell may have gaps between its marks, so its centre is a mean and needn't be a level. Weight in a distant band can pull a mark far out, and the centre too.", "Densities of states are of both spins, and are converged to about 5%, except beside narrow peaks and in dips. Those at the Fermi level are averaged over about 0.1 eV, so beside a steep edge they take in its tail.", "The rest of the states lies in shells that aren't named, such as most elements' outer s, or in no orbital, as between the atoms. Most metals' empty p shells aren't projected on, so their neighbours' counts and shares take in part of that weight.", "The d shell of Y is wide enough to take in part of the neighbours' states, so its weight in the filled states and at the Fermi level can be too high.", "These states are calculated without spin–orbit coupling, which would split Bi 6p.", "The remaining notes are on the crystal's structure and ground state.", "The magnetic orders were compared without spin–orbit coupling, which is strong on Rh, and can change which is lowest."], "caution": "The crystal's structure or ground state is in some doubt; see the notes after the results.", "values": {"filled_shells": {"Y 4d": {"electrons_per_atom": 2.1, "centre_eV": -2.66, "lower_mark_eV": null, "upper_mark_eV": -0.5}, "Rh 4d": {"electrons_per_atom": 8.5, "centre_eV": -2.66, "lower_mark_eV": -4.4, "upper_mark_eV": -1.2}, "Bi 6s": {"electrons_per_atom": 1.7, "centre_eV": -11.34, "lower_mark_eV": -12.5, "upper_mark_eV": -6.3}, "Bi 6p": {"electrons_per_atom": 3.3, "centre_eV": -3.25, "lower_mark_eV": -5.7, "upper_mark_eV": -0.9}}, "states_at_the_fermi_level_per_eV_per_atom": 0.5, "mean_states_per_eV_per_atom_in_ranges_from_the_fermi_level": {"−1.5 to 0 eV": 0.51, "−0.3 to 0 eV": 0.48, "0 to 0.3 eV": 0.61, "0 to 1.5 eV": 0.47}, "shares_at_the_fermi_level_percent": {"Rh 4d": 38, "Bi 6p": 33, "Y 4d": 23, "Bi 6s": 3, "the rest": 4}, "states_at_the_fermi_level_per_eV_per_atom_of_its_element": {"Y 4d": 0.46, "Rh 4d": 0.76, "Bi 6s": 0.026, "Bi 6p": 0.33}}, "structure": {"origin_choice": 2, "cell": {"a": 4.535, "c": 9.467}, "sites": [["Y", "2c", 0.25, 0.25, 0.2277], ["Rh", "2a", 0.75, 0.25, 0], ["Bi", "2b", 0.75, 0.25, 0.5], ["Bi", "2c", 0.25, 0.25, 0.8352]], "relaxed_in": "r²SCAN+rVV10", "starting_structure": "a calculated one from the Alexandria database"}, "ground_state": {"method": "r²SCAN+rVV10", "program": "our DFT code", "energy_above_hull_meV_per_atom": 54, "magnetic_order": "ferromagnetic", "kind_of_order_is_decided_in_this_method": false}, "notes_on_the_results": {"notes": ["Part of Y 4d lies far down, among the s bands, which pull its lower mark down to −8.4 eV, so that isn't given as a value.", "Within 1.5 eV of the Fermi level the density of states, per eV and atom and averaged over about 0.1 eV, is highest (0.84) at the lower end of that range. Within 1.5 eV of the Fermi level it is lowest (0.23) at +1.40 eV.", "The remaining notes are on the crystal's structure and ground state.", "The magnetic order is undecided, since the lowest states are too close to rank with confidence. DFT often gives a metal weak moments that the real one lacks, so this one's may not be real."]}, "run_times": {"this_property": ["Our DFT code, r²SCAN+rVV10 single point with density of states (8 atoms, 256 k-points, 1,575-point k-mesh for the density of states, spin-polarised): 37 s on 16 vCPUs (AMD EPYC)."]}}